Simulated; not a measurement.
{"formula": "TiNb3", "space_group": "P4/mmm", "property": "orbital make-up of the electronic states", "method": {"name": "r²SCAN, with Löwdin's projections of the states", "program": "our DFT code", "known_error": "In our tests on 61 crystals, our DFT code and VASP agreed within 0.05 eV on a centre and 1 point on a share nine times in ten, but another choice of orbitals often changes a share by 10 to 60% of itself, and typically moves a centre by 0.1 eV, or by 0.3 for an early metal's d and 0.7 for a metal's p."}, "notes": ["Our DFT code projects the states on free atoms' orbitals, made orthogonal by Löwdin's method, and our own script averages over energy, so counts and shares are approximate.", "A shell's centre is the mean energy of the middle 80% of its filled states, over all its element's atoms, and its marks are the means around their 10% and 90% points. Its count includes its share of the bonds, so a formally empty shell has one too.", "Energies are from the Fermi level, and states are counted down to −17 eV. A shell may have gaps between its marks, so its centre is a mean and needn't be a level. Weight in a distant band can pull a mark far out, and the centre too.", "Densities of states are of both spins, and are converged to about 5%, except beside narrow peaks and in dips. Those at the Fermi level are averaged over about 0.1 eV, so beside a steep edge they take in its tail.", "The rest of the states lies in shells that aren't named, such as most elements' outer s, or in no orbital, as between the atoms. Most metals' empty p shells aren't projected on, so their neighbours' counts and shares take in part of that weight.", "The remaining notes are on the crystal's structure and ground state.", "r²SCAN can give a metal moments that are too large, or that the real one lacks, and can choose the wrong order."], "values": {"filled_shells": {"Ti 3d": {"electrons_per_atom": 2.8, "centre_eV": -1.18, "lower_mark_eV": -2.8, "upper_mark_eV": -0.2}, "Nb 4d": {"electrons_per_atom": 4.3, "centre_eV": -1.68, "lower_mark_eV": -3.2, "upper_mark_eV": -0.3}}, "states_at_the_fermi_level_per_eV_per_atom": 1.47, "mean_states_per_eV_per_atom_in_ranges_from_the_fermi_level": {"−1.5 to 0 eV": 1.48, "−0.3 to 0 eV": 1.5, "0 to 0.3 eV": 1.35, "0 to 1.5 eV": 0.8}, "shares_at_the_fermi_level_percent": {"Nb 4d": 61, "Ti 3d": 25, "the rest": 14}, "states_at_the_fermi_level_per_eV_per_atom_of_its_element": {"Ti 3d": 1.48, "Nb 4d": 1.2}}, "structure": {"cell": {"a": 3.306, "c": 6.54}, "sites": [["Ti", "1a", 0, 0, 0], ["Nb", "1b", 0, 0, 0.5], ["Nb", "2h", 0.5, 0.5, 0.2557]], "relaxed_in": "r²SCAN", "starting_structure": "a calculated one from the Alexandria database"}, "ground_state": {"method": "r²SCAN", "program": "our DFT code", "energy_above_hull_meV_per_atom": 41, "magnetic_order": "antiferromagnetic"}, "notes_on_the_results": {"notes": ["Within 1.5 eV of the Fermi level the density of states, per eV and atom and averaged over about 0.1 eV, is highest (1.78) at −1.25 eV. It stays above half of that from −1.73 to +0.62 eV, which reaches beyond those 1.5 eV. Within 1.5 eV of the Fermi level it is lowest (0.38) at +1.10 eV."]}, "run_times": {"this_property": ["Our DFT code, r²SCAN single point with density of states (8 atoms, 384 k-points, 1,960-point k-mesh for the density of states, spin-polarised): 19 s on 16 vCPUs (AMD EPYC)."]}}